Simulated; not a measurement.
{"what": "The least recoil energy that knocks H off a surface, as in sputtering and in the ion step of plasma atomic layer etching", "surface": "Ge(100)-(2×1), with one OH and one H on each dimer, and every OH on the same side of the row", "kick": "It's given to the H atom, along the outward normal.", "series": "Other records change the material, its ending, the modifier, its coverage, the kicked atoms or the angle.", "method": "Born–Oppenheimer molecular dynamics in plane-wave PAW DFT, with r²SCAN in VASP, a cutoff of 400 eV and no dipole correction. It has a shifted 2×2 mesh, Gaussian smearing of 0.08 eV, whose free energy it follows, and the PAW files Ge, H and O.", "search": "The kicked atoms are given one common velocity, and the rest start still, at 0 K. Velocity Verlet moves them on VASP's forces, with no thermostat and a time step that keeps each move under about 0.1 Å. As bonds stretch, the electrons are solved again from spin-polarised starts, and a lower state is taken. A trial near the threshold then goes back to about where that state became the lower. The energy that it still gains is added to the outward motion of the kicked atoms and their ligands. A trial ends once the leading atom has turned back, or has come clear, with whatever it carries, by 2.5 Å more than the covalent radii's sum and at least 4 Å, or by 0.8 Å less once it's over the whole slab and pulled by under 0.2 eV/Å. One that does neither in 1.6 ps or 700 steps, or that nears the slab's next image, counts as not leaving. One that is clear counts as leaving if it has energy to spare. That is its kinetic energy along the normal, less the binding that remains and the numerical drift of the total energy, of which a hot molecule, or one with atoms that weren't kicked, is charged only its rise's share. The binding comes from the slab and the fragment calculated apart, each neutral and as it stands. Kicks are tried until one that takes it off and one that doesn't lie within 6%. That assumes that a stronger kick never does less, which can fail where the atom runs into others or can take them with it. Where that seemed likely, a weaker kick was tried too.", "limits": "This is one site and one direction, and counts only the first flight. What leaves is taken to be neutral, and the electrons stay in their lowest state that was found. Their total spin is free to change, which a real flight may be too quick for, and would then cost more. There are no vibrations, which would spread the threshold, and no spin–orbit coupling, which would lower it for a heavy open-shell atom. It isn't the ion energy at which sputtering begins, since an ion passes on only part of its energy, and that has to be turned outwards.", "check_against_measurements": "Three thresholds in r²SCAN were checked against electron-beam damage. A threshold's largest part is the energy to free an atom, which was checked by 24 elements' cohesive energies, without zero-point or spin–orbit terms. In r²SCAN those are a mean of 0.36 eV (6%) off, and the differences between elements 0.51 eV (25%), of which 94% have the right sign. The three thresholds meet the marks that were set beforehand, but those differences miss theirs, of 20%, so a comparison between elemental solids is rough. Its bonds to other elements weren't checked.", "slab": "Ge₅₆H₂₄O₄, over 128 Å². The slab was cut from the bulk crystal, with 7 atomic layers and an H-capped back. The lowest 2 layers and their H are held. The best arrangements from annealing with the learned potential PET-MAD-S were at most 0.01 eV lower in DFT. Its lattice is r²SCAN+rVV10's, from our DFT code. Its free atoms were relaxed in r²SCAN in VASP, to a largest force of 0.03 eV/Å.", "threshold_in_r²SCAN": {"eV": 5.52, "between_eV": [5.369, 5.664], "found": "as the middle of those two kicks, to within 2.7%", "the_H_leaves_just_above_it_as": "H", "ratio_to_the_frozen_removal_energy": 1.16}, "the_kicked_atoms": {"about": "In r²SCAN, before the kick. Bonds are judged by distance, up to 1.25 times the covalent radii's sum, but none is counted between a compound's cations, and only one for an H on a non-metal. Bader's charges scatter by about 0.1 e between like atoms, and divide a bond between the host's own atoms unreliably.", "kicked_mass_Da": 1.0, "depth_of_the_H_under_the_highest_atom_Å": 0.0, "bonds_to_the_rest_Å": {"H–O": [0.97]}, "Bader_charges_e": {"the_kicked_H": 0.61, "mean_of_the_atoms_that_hold_it": {"O": -1.19}}, "the_slab's_gap_on_these_k_points_eV": 1.43}, "frozen_removal_energy": {"about": "The energy to take the kicked atoms far away with every atom frozen, theirs and the slab's, as single points on the r²SCAN structure. The slab and the free atoms are each neutral, and each the lowest that a few starting spins led to. The other methods start from r²SCAN's electronic states, and only rVV10 has long-range dispersion. Nothing relaxes, so it's more than a desorption energy.", "eV": {"r²SCAN": 4.77, "r²SCAN+rVV10": 4.79, "PBEsol": 4.72, "RPBE": 4.4, "HSE06": 4.91}, "the_methods": "agree that it costs energy", "spread_eV": 0.51, "spread_%_of_r²SCAN's": 10.7, "moments_in_r²SCAN_μB": {"free H": 1, "the slab that is left": 0.97}}, "trials_in_r²SCAN": [{"kick_eV": 5.369, "outcome": "the H turned back", "after_fs": 18, "steps_calculated": 35, "highest_rise_Å": 1.53, "gained_by_changes_of_spin_state_eV": 0.01, "drift_of_the_total_energy_%_of_the_kick": 0.3}, {"kick_eV": 5.664, "outcome": "H leaves", "after_fs": 26, "steps_calculated": 50, "highest_rise_Å": 2.7, "kinetic_energy_along_the_normal_eV": 0.2, "binding_that_remains_eV": 0.01, "spare_eV": 0.18, "gained_by_changes_of_spin_state_eV": 0.02, "drift_of_the_total_energy_%_of_the_kick": 0.1}, {"kick_eV": 6.978, "outcome": "H leaves", "after_fs": 13, "steps_calculated": 40, "highest_rise_Å": 2.84, "kinetic_energy_along_the_normal_eV": 1.73, "binding_that_remains_eV": 0.01, "spare_eV": 1.71, "gained_by_changes_of_spin_state_eV": 0.01, "drift_of_the_total_energy_%_of_the_kick": 0.2}], "the_slowest_flight_that_left": {"about": "In r²SCAN, after the kick of 5.664 eV. The rise, the kinetic energy and the pull are along the normal, for the centre of mass of the kicked atoms with any ligands that hung on them, less any that have broken away. Their moment is that within the PAW spheres, which hold only part of it.", "columns": ["fs", "rise_Å", "kinetic_energy_eV", "the_cell's_potential_energy_eV", "pull_back_eV_per_Å", "moment_μB"], "rows": [[1.72, 0.53, 3.99, 1.58, 5.11, 0.0], [3.96, 1.03, 1.49, 3.67, 4.48, 0.0], [8.47, 1.56, 0.38, 4.66, 0.85, 0.33], [14.99, 2.02, 0.22, 4.88, 0.05, 0.38], [22.67, 2.51, 0.2, 4.75, 0.03, 0.38]], "hardest_pull_eV_per_Å": 5.26, "at_a_rise_of_Å": 0.7, "as_H_comes_clear": {"angle_from_the_normal_deg": 58, "kinetic_energy_of_its_sideways_motion_eV": 0.5, "kinetic_energy_of_the_slab_eV": 0.29, "largest_move_of_an_atom_of_the_slab_Å": 0.1}}, "least_energy_of_a_particle_that_could_give_the_kick": {"about": "By the kinematics of one elastic head-on collision, from the r²SCAN threshold. They hold only for one direct hit from behind the atom, as by an electron that has crossed a thin foil, and aren't thresholds for a plasma's ions.", "an_ion_eV": {"He": 8.58, "Ne": 30.4, "Ar": 57.4, "Kr": 117.0, "Xe": 182.0}, "an_electron_keV": 2.53}, "tests_of_the_method": {"The frozen removal energy in r²SCAN on a Γ-centred 3×3 mesh": {"eV": 4.78, "difference_eV": 0.01, "difference_%": 0.1}}, "structure": {"about": "In Å, with atoms counted from 0.", "cell": [[11.313, 0.0, 0.0], [0.0, 11.313, 0.0], [0.0, 0.0, 25.4]], "symbols": ["Ge", "Ge", "Ge", "Ge", "Ge", "Ge", "Ge", "Ge", "Ge", "Ge", "Ge", "Ge", "Ge", "Ge", "Ge", "Ge", "Ge", "Ge", "Ge", "Ge", "Ge", "Ge", "Ge", "Ge", "Ge", "Ge", "Ge", "Ge", "Ge", "Ge", "Ge", "Ge", "Ge", "Ge", "Ge", "Ge", "Ge", "Ge", "Ge", "Ge", "Ge", "Ge", "Ge", "Ge", "Ge", "Ge", "Ge", "Ge", "Ge", "Ge", "Ge", "Ge", "Ge", "Ge", "Ge", "Ge", "H", "H", "H", "H", "H", "H", "H", "H", "H", "H", "H", "H", "H", "H", "H", "H", "O", "H", "O", "H", "H", "H", "H", "H", "O", "H", "O", "H"], "positions": [[8.485, 5.657, 2.94], [0.0, 8.485, 2.94], [8.485, 0.0, 2.94], [0.0, 2.828, 2.94], [2.828, 5.657, 2.94], [5.657, 8.485, 2.94], [2.828, 0.0, 2.94], [5.657, 2.828, 2.94], [9.899, 4.243, 4.354], [1.414, 7.071, 4.354], [9.899, 9.899, 4.354], [1.414, 1.414, 4.354], [4.243, 4.243, 4.354], [7.071, 7.071, 4.354], [4.243, 9.899, 4.354], [7.071, 1.414, 4.354], [0.019, 5.635, 5.759], [2.85, 8.466, 5.759], [11.292, 0.022, 5.76], [2.806, 2.85, 5.76], [5.635, 5.679, 5.76], [8.463, 8.507, 5.76], [5.676, 11.292, 5.759], [8.507, 2.809, 5.759], [1.41, 4.24, 7.249], [4.241, 7.071, 7.249], [1.418, 9.904, 7.091], [4.243, 1.414, 7.091], [7.075, 4.247, 7.091], [9.899, 7.072, 7.091], [7.067, 9.897, 7.249], [9.898, 1.414, 7.249], [2.824, 5.657, 8.702], [5.652, 8.485, 8.709], [2.836, -0.001, 8.467], [5.672, 2.819, 8.453], [8.493, 5.655, 8.467], [0.015, 8.476, 8.454], [8.481, 0.0, 8.701], [11.309, 2.828, 8.709], [4.319, 4.17, 9.985], [7.14, 7.003, 10.014], [4.171, 9.968, 10.02], [7.003, 1.481, 10.016], [9.828, 4.311, 10.02], [1.346, 7.138, 10.017], [9.976, 9.827, 9.985], [1.484, 1.347, 10.014], [6.197, 5.115, 11.242], [9.041, 7.956, 11.238], [5.148, 0.509, 11.278], [7.972, 3.336, 11.28], [10.804, 6.166, 11.278], [2.316, 8.993, 11.28], [0.54, 10.772, 11.243], [3.385, 2.299, 11.239], [7.639, 4.81, 2.005], [9.335, 6.507, 2.012], [0.85, 9.335, 2.012], [10.467, 7.639, 2.005], [7.637, 10.466, 2.005], [9.329, 0.845, 2.0], [10.466, 1.981, 2.005], [0.845, 3.673, 2.0], [1.98, 4.81, 2.005], [3.673, 6.502, 2.0], [4.809, 7.638, 2.005], [6.502, 9.33, 2.0], [1.982, 10.467, 2.005], [3.678, 0.85, 2.012], [4.81, 1.982, 2.005], [6.507, 3.678, 2.011], [5.776, 5.683, 12.914], [5.141, 5.081, 13.329], [8.683, 8.586, 12.905], [8.098, 7.984, 13.388], [5.513, 0.15, 12.733], [8.336, 2.971, 12.733], [11.169, 5.808, 12.734], [2.679, 8.628, 12.734], [0.12, 0.027, 12.914], [10.795, 10.741, 13.328], [3.029, 2.931, 12.906], [2.452, 2.327, 13.394]], "held_atoms": [0, 1, 2, 3, 4, 5, 6, 7, 8, 9, 10, 11, 12, 13, 14, 15, 56, 57, 58, 59, 60, 61, 62, 63, 64, 65, 66, 67, 68, 69, 70, 71], "kicked_atoms": [83], "direction_of_the_kick": [0, 0, 1], "moves_of_over_0.2_Å_by_the_end_of_the_trial_at_5.664_eV": {"H 83": [1.99, 1.28, 2.7]}}, "run_times": ["r²SCAN relaxation in VASP (84 atoms): 548 s on 32 vCPUs (AMD EPYC).", "single point in VASP (r²SCAN), 6 runs (83 to 84 atoms): 108 to 2,310 s each on 32 vCPUs (AMD EPYC, Intel Xeon).", "single points of a free atom or molecule in VASP, in several spin states (r²SCAN) (1 atoms): 19 s on 16 vCPUs (Intel Xeon).", "a leg of a r²SCAN trajectory in VASP, 5 runs (84 atoms): 1,128 to 4,806 s each on 32 vCPUs (AMD EPYC, Intel Xeon).", "single points in VASP (r²SCAN, r²SCAN+rVV10, PBEsol, RPBE), 2 runs (83 to 84 atoms): 203 to 603 s each on 32 vCPUs (AMD EPYC, Intel Xeon).", "single points of a free atom or molecule in VASP, in several spin states (r²SCAN, r²SCAN+rVV10, PBEsol, RPBE) (1 atoms): 44 s on 16 vCPUs (Intel Xeon).", "r²SCAN single point in VASP, with Bader's charges by critic2 (84 atoms): 173 s on 32 vCPUs (AMD EPYC).", "single points in VASP (r²SCAN, HSE06), 2 runs (83 to 84 atoms): 1,335 to 2,324 s each on 32 vCPUs (AMD EPYC, Intel Xeon).", "single points of a free atom or molecule in VASP, in several spin states (r²SCAN, HSE06) (1 atoms): 64 s on 16 vCPUs (AMD EPYC)."]}